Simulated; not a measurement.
{"formula": "BaCaAl4O8", "space_group": "Imm2", "property": "Bader charges", "method": {"name": "r²SCAN, with Bader's analysis of the density", "program": "our DFT code", "known_error": "In our tests on over 100 crystals, our DFT code's and VASP's mean charges of an element differed by 0.01 e in the median, and by about 0.3 e at most, in perchlorates, where our DFT code's match a calculation with all the electrons."}, "notes": ["A Bader charge is not an oxidation state: in a salt it's usually smaller, and in an alloy it also counts how the atoms share the space.", "Our own script averages the atoms' charges, and gives any maximum of the density on a bond between two like atoms of a non-metal or metalloid to those atoms.", "The remaining notes are on the crystal's structure and ground state.", "The gap in r²SCAN is typically 20 to 30% too narrow, by our tests."], "structure": {"cell": {"a": 8.147, "b": 9.03, "c": 5}, "sites": [["Ba", "2a", 0, 0, 0], ["Ca", "2b", 0, 0.5, 0.4321], ["Al", "8e", 0.2047, 0.333, 0.9572], ["O", "4c", 0.2046, 0, 0.5592], ["O", "4d", 0, 0.3304, 0.0639], ["O", "8e", 0.2077, 0.3253, 0.6048]], "relaxed_in": "r²SCAN", "starting_structure": "a calculated one, made by putting other elements into a structure from the Materials Project or the Crystallography Open Database and relaxing it with the learned potential PET-OMat"}, "values": {"mean_charges_e": {"Ba": 1.64, "Ca": 1.64, "Al": 2.56, "O": -1.69}, "mean_basin_volumes_Å3": {"Ba": 24.3, "Ca": 12.1, "Al": 3.5, "O": 16.7}}, "ground_state": {"method": "r²SCAN", "program": "our DFT code", "energy_above_hull_meV_per_atom": 0, "magnetic_order": "none"}, "run_times": {"this_property": ["Our DFT code, r²SCAN single point with Bader charges (14 atoms, 256 k-points): 17 s on 4 vCPUs (AMD EPYC)."]}}